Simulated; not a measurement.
{"material": "Al₀.₁₈₇₅Ga₀.₈₁₂₅N/Al₀.₅₆₂₅Ga₀.₄₃₇₅N on GaN(0001)", "family": "junctions of wurtzite nitrides and oxides", "design": {"substrate": "GaN", "face": "0001", "first": "Al0.1875Ga0.8125N", "second": "Al0.5625Ga0.4375N"}, "junction": "Al₀.₁₈₇₅Ga₀.₈₁₂₅N/Al₀.₅₆₂₅Ga₀.₄₃₇₅N on GaN(0001)", "substrate": "GaN", "face": "0001", "method": "VASP. Each layer is strained to the substrate's lattice and relaxed in r²SCAN+rVV10. Its band edges are HSE06's, plus the shift that spin–orbit coupling gives the valence edge in r²SCAN. A superlattice of the two, relaxed in r²SCAN, lines them up. An alloy's conduction edge is the centre of its lowest unfolded valley.", "check_against_measurements": {"summary": "Against ten measured wurtzite junctions, all with GaN or ZnO as one side, changes in the barrier for holes were worse than predicting none. That comes from ScAlN on GaN, which missed a second-hand value (Jin et al., 2020, as quoted by Lonergan et al., 2026) by 0.79 eV. Our DFT code gives the same barrier within 0.01, and the cause is unchecked. Scandium was left out of these rules after that was seen. The other nine missed by 0.07 on average, where their measured barriers average only 0.11 and none is over 0.25, so they miss the bar too. Of four barriers for electrons, two came out at about half the measured value, and one at over twice it. Larger barriers are unchecked, and the gaps weren't scored.", "properties": {"barrier for electrons": {"bar": "missed, with only four measured junctions against the six needed, which were 0.18 eV off on barriers that average 0.33", "least_change_taken_as_resolved": "0.35 eV"}, "barrier for holes": {"bar": "missed, with an error in a change of 0.25 eV, or 0.09 without one junction with scandium, where predicting no change has 0.17 and the bar is half of that", "least_change_taken_as_resolved": "0.35 eV"}}, "failed": {"barrier for holes, counting one junction with scandium, which was then left out of the family": "an error in a change of 0.25 eV, against a bar of 0.09 and 0.17 for predicting no change"}}, "limits": "The atoms are at rest and the interfaces abrupt. Each layer is taken as coherent and uniform, whether or not it could be grown so. This method's gaps are mostly too small, by up to about 0.3 eV in cubic III–V compounds, 0.5 in cubic II–VI ones and 0.9 in ZnO, so it can close a narrow gap that is really open. On this polar face the layers' polarisation gives them fields. The barriers are the steps at the interfaces, without those. An alloy's small cell can split its top valence bands without any strain, which lifts its valence edge. The small cell also mixes the valleys, so the conduction edge can lie 0.3 eV above the cell's lowest level, and is then uncertain by about 0.1. The line-up is the mean over two cuts of the alloy's cell, of which the first is shown.", "definition": "A barrier is the step in energy that a carrier meets in passing from the first layer into the second, as the mean of the superlattice's two interfaces. For electrons it is the second layer's conduction edge less the first's, and for holes the first layer's valence edge less the second's.", "barriers_eV": {"HSE06": {"electrons": 0.448, "holes": 0.193}, "HSE06 with spin–orbit coupling": {"electrons": 0.448, "holes": 0.197}}, "alignment_as_calculated": "of type I, with both carriers in the first layer, though its smaller barrier is near enough to zero for the method's error to change the type", "fields_along_0001_in_the_superlattices_layers_MV_per_cm": [-2.1, 1.7], "first_layer": {"material": "Al0.1875Ga0.8125N", "cell": "one special quasirandom structure of 32 atoms", "unstrained_a_by_Vegards_law_A": 3.167, "mean_strain_in_plane_percent": 0.47, "strain_along_growth_axis_percent": -0.15, "mean_tensile_stress_in_plane_GPa": 2.3, "mean_bond_lengths_A": {"Al–N": 1.901, "Ga–N": 1.951}, "band_gap_eV": {"HSE06": 3.575, "HSE06 with spin–orbit coupling": 3.572}, "HSE06_valleys_above_conduction_edge_eV": {"Γ": [0.0], "U": [1.95, 1.97, 1.95], "K": [2.77], "M": [2.78, 2.81, 2.78]}, "r2SCAN_splitting_of_top_two_valence_bands_by_strain_and_the_cells_low_symmetry_eV": 0.005, "structure_before_relaxing": {"cell_A": [[6.364, 0.0, 0.0], [-3.182, 5.511, 0.0], [0.0, 0.0, 10.255]], "symbols": ["Al", "N", "Ga", "N", "Ga", "N", "Ga", "N", "Ga", "N", "Ga", "N", "Ga", "N", "Ga", "N", "Al", "N", "Ga", "N", "Ga", "N", "Ga", "N", "Ga", "N", "Al", "N", "Ga", "N", "Ga", "N"], "positions_A": [[0.0, 1.837, 1.282], [0.0, 1.837, 3.205], [1.591, 0.919, 3.846], [1.591, 0.919, 0.641], [0.0, 1.837, 6.409], [0.0, 1.837, 8.332], [1.591, 0.919, 8.973], [1.591, 0.919, 5.768], [-1.591, 4.593, 1.282], [-1.591, 4.593, 3.205], [0.0, 3.674, 3.846], [0.0, 3.674, 0.641], [-1.591, 4.593, 6.409], [-1.591, 4.593, 8.332], [0.0, 3.674, 8.973], [0.0, 3.674, 5.768], [3.182, 1.837, 1.282], [3.182, 1.837, 3.205], [4.773, 0.919, 3.846], [4.773, 0.919, 0.641], [3.182, 1.837, 6.409], [3.182, 1.837, 8.332], [4.773, 0.919, 8.973], [4.773, 0.919, 5.768], [1.591, 4.593, 1.282], [1.591, 4.593, 3.205], [3.182, 3.674, 3.846], [3.182, 3.674, 0.641], [1.591, 4.593, 6.409], [1.591, 4.593, 8.332], [3.182, 3.674, 8.973], [3.182, 3.674, 5.768]]}, "structure_after_relaxing": {"cell_A": [[6.364, 0.0, 0.0], [-3.182, 5.511, 0.0], [0.0, 0.0, 10.269]], "symbols": ["Al", "N", "Ga", "N", "Ga", "N", "Ga", "N", "Ga", "N", "Ga", "N", "Ga", "N", "Ga", "N", "Al", "N", "Ga", "N", "Ga", "N", "Ga", "N", "Ga", "N", "Al", "N", "Ga", "N", "Ga", "N"], "positions_A": [[-0.0, 1.835, 1.272], [-0.0, 1.837, 3.161], [1.592, 0.925, 3.822], [1.594, 0.958, 0.695], [0.0, 1.835, 6.41], [-0.0, 1.834, 8.36], [1.593, 0.921, 8.998], [1.591, 0.921, 5.773], [-1.593, 4.591, 1.283], [-1.626, 4.573, 3.236], [-0.0, 3.668, 3.833], [0.0, 3.636, 0.672], [-1.598, 4.591, 6.399], [-1.593, 4.596, 8.357], [-0.0, 3.674, 8.986], [0.0, 3.672, 5.783], [3.182, 1.838, 1.283], [3.182, 1.879, 3.182], [4.772, 0.925, 3.822], [4.77, 0.958, 0.695], [3.182, 1.842, 6.401], [3.182, 1.837, 8.351], [4.771, 0.921, 8.998], [4.773, 0.921, 5.773], [1.593, 4.591, 1.283], [1.626, 4.573, 3.236], [3.182, 3.668, 3.828], [3.182, 3.633, 0.667], [1.598, 4.591, 6.399], [1.593, 4.596, 8.357], [3.182, 3.672, 8.988], [3.182, 3.671, 5.726]]}}, "second_layer": {"material": "Al0.5625Ga0.4375N", "cell": "one special quasirandom structure of 32 atoms", "unstrained_a_by_Vegards_law_A": 3.137, "mean_strain_in_plane_percent": 1.43, "strain_along_growth_axis_percent": -0.57, "mean_tensile_stress_in_plane_GPa": 6.7, "mean_bond_lengths_A": {"Al–N": 1.907, "Ga–N": 1.958}, "band_gap_eV": {"HSE06": 4.216, "HSE06 with spin–orbit coupling": 4.217}, "HSE06_valleys_above_conduction_edge_eV": {"Γ": [0.0], "U": [1.55, 1.55, 1.56], "K": [2.13], "M": [2.16, 2.17, 2.17]}, "r2SCAN_splitting_of_top_two_valence_bands_by_strain_and_the_cells_low_symmetry_eV": 0.149, "structure_before_relaxing": {"cell_A": [[6.364, 0.0, 0.0], [-3.182, 5.511, 0.0], [0.0, 0.0, 10.038]], "symbols": ["Al", "N", "Al", "N", "Ga", "N", "Al", "N", "Ga", "N", "Al", "N", "Al", "N", "Ga", "N", "Al", "N", "Ga", "N", "Al", "N", "Ga", "N", "Ga", "N", "Al", "N", "Al", "N", "Ga", "N"], "positions_A": [[0.0, 1.837, 1.255], [0.0, 1.837, 3.137], [1.591, 0.919, 3.764], [1.591, 0.919, 0.627], [0.0, 1.837, 6.274], [0.0, 1.837, 8.156], [1.591, 0.919, 8.783], [1.591, 0.919, 5.646], [-1.591, 4.593, 1.255], [-1.591, 4.593, 3.137], [0.0, 3.674, 3.764], [0.0, 3.674, 0.627], [-1.591, 4.593, 6.274], [-1.591, 4.593, 8.156], [0.0, 3.674, 8.783], [0.0, 3.674, 5.646], [3.182, 1.837, 1.255], [3.182, 1.837, 3.137], [4.773, 0.919, 3.764], [4.773, 0.919, 0.627], [3.182, 1.837, 6.274], [3.182, 1.837, 8.156], [4.773, 0.919, 8.783], [4.773, 0.919, 5.646], [1.591, 4.593, 1.255], [1.591, 4.593, 3.137], [3.182, 3.674, 3.764], [3.182, 3.674, 0.627], [1.591, 4.593, 6.274], [1.591, 4.593, 8.156], [3.182, 3.674, 8.783], [3.182, 3.674, 5.646]]}, "structure_after_relaxing": {"cell_A": [[6.364, 0.0, 0.0], [-3.182, 5.511, 0.0], [0.0, 0.0, 10.066]], "symbols": ["Al", "N", "Al", "N", "Ga", "N", "Al", "N", "Ga", "N", "Al", "N", "Al", "N", "Ga", "N", "Al", "N", "Ga", "N", "Al", "N", "Ga", "N", "Ga", "N", "Al", "N", "Al", "N", "Ga", "N"], "positions_A": [[0.008, 1.834, 1.248], [0.039, 1.856, 3.154], [1.594, 0.922, 3.758], [1.594, 0.955, 0.634], [0.009, 1.836, 6.264], [0.036, 1.815, 8.214], [1.596, 0.917, 8.791], [1.628, 0.901, 5.65], [-1.592, 4.598, 1.264], [-1.593, 4.593, 3.229], [-0.002, 3.669, 3.766], [-0.003, 3.639, 0.668], [-1.591, 4.597, 6.245], [-1.592, 4.638, 8.152], [-0.004, 3.68, 8.779], [-0.002, 3.709, 5.663], [3.175, 1.836, 1.251], [3.143, 1.86, 3.15], [4.77, 0.926, 3.756], [4.771, 0.957, 0.694], [3.175, 1.838, 6.261], [3.143, 1.815, 8.158], [4.765, 0.919, 8.789], [4.739, 0.904, 5.709], [1.593, 4.589, 1.264], [1.594, 4.55, 3.217], [3.184, 3.667, 3.775], [3.185, 3.636, 0.659], [1.592, 4.587, 6.244], [1.59, 4.594, 8.14], [3.184, 3.674, 8.77], [3.185, 3.669, 5.682]]}}, "superlattice_before_relaxing": {"cell_A": [[6.364, 0.0, 0.0], [-3.182, 5.511, 0.0], [0.0, 0.0, 30.503]], "symbols": ["Al", "N", "Ga", "N", "Ga", "N", "Ga", "N", "Ga", "N", "Ga", "N", "Ga", "N", "Ga", "N", "Al", "N", "Ga", "N", "Ga", "N", "Ga", "N", "Ga", "N", "Al", "N", "Ga", "N", "Ga", "N", "Al", "N", "Ga", "N", "Ga", "N", "Ga", "N", "Al", "N", "Ga", "N", "Ga", "N", "Al", "N", "Al", "N", "Al", "N", "Ga", "N", "Al", "N", "Ga", "N", "Al", "N", "Al", "N", "Ga", "N", "Al", "N", "Ga", "N", "Al", "N", "Ga", "N", "Ga", "N", "Al", "N", "Al", "N", "Ga", "N", "Al", "N", "Al", "N", "Ga", "N", "Al", "N", "Al", "N", "Ga", "N", "Ga", "N", "Al", "N"], "positions_A": [[-0.0, 1.835, 1.272], [-0.0, 1.837, 3.161], [1.592, 0.925, 3.822], [1.594, 0.958, 0.695], [0.0, 1.835, 6.41], [-0.0, 1.834, 8.36], [1.593, 0.921, 8.998], [1.591, 0.921, 5.773], [-1.593, 4.591, 1.283], [-1.626, 4.573, 3.236], [-0.0, 3.668, 3.833], [0.0, 3.636, 0.672], [-1.598, 4.591, 6.399], [-1.593, 4.596, 8.357], [-0.0, 3.674, 8.986], [-0.0, 3.672, 5.783], [3.182, 1.838, 1.283], [3.182, 1.879, 3.182], [4.772, 0.925, 3.822], [4.77, 0.958, 0.695], [3.182, 1.842, 6.401], [3.182, 1.837, 8.351], [4.771, 0.921, 8.998], [4.773, 0.921, 5.773], [1.593, 4.591, 1.283], [1.626, 4.573, 3.236], [3.182, 3.668, 3.828], [3.182, 3.633, 0.667], [1.598, 4.591, 6.399], [1.593, 4.596, 8.357], [3.182, 3.672, 8.988], [3.182, 3.671, 5.726], [-0.0, 1.835, 11.54], [-0.0, 1.837, 13.43], [1.592, 0.925, 14.09], [1.594, 0.958, 10.963], [-1.593, 4.591, 11.552], [-1.626, 4.573, 13.505], [-0.0, 3.668, 14.102], [0.0, 3.636, 10.941], [3.182, 1.838, 11.552], [3.182, 1.879, 13.45], [4.772, 0.925, 14.09], [4.77, 0.958, 10.963], [1.593, 4.591, 11.552], [1.626, 4.573, 13.505], [3.182, 3.668, 14.097], [3.182, 3.633, 10.936], [0.008, 1.834, 16.651], [0.039, 1.856, 18.557], [1.594, 0.922, 19.161], [1.594, 0.955, 16.038], [0.009, 1.836, 21.667], [0.036, 1.815, 23.617], [1.596, 0.917, 24.194], [1.628, 0.901, 21.053], [-1.592, 4.598, 16.667], [-1.593, 4.593, 18.632], [-0.002, 3.669, 19.169], [-0.003, 3.639, 16.071], [-1.591, 4.597, 21.648], [-1.592, 4.638, 23.555], [-0.004, 3.68, 24.182], [-0.002, 3.709, 21.066], [3.175, 1.836, 16.654], [3.143, 1.86, 18.554], [4.77, 0.926, 19.159], [4.771, 0.957, 16.097], [3.175, 1.838, 21.664], [3.143, 1.815, 23.561], [4.765, 0.919, 24.192], [4.739, 0.904, 21.112], [1.593, 4.589, 16.667], [1.594, 4.55, 18.62], [3.184, 3.667, 19.178], [3.185, 3.636, 16.062], [1.592, 4.587, 21.647], [1.59, 4.594, 23.543], [3.184, 3.674, 24.173], [3.185, 3.669, 21.085], [0.008, 1.834, 26.717], [0.039, 1.856, 28.624], [1.594, 0.922, 29.227], [1.594, 0.955, 26.104], [-1.592, 4.598, 26.733], [-1.593, 4.593, 28.698], [-0.002, 3.669, 29.235], [-0.003, 3.639, 26.137], [3.175, 1.836, 26.72], [3.143, 1.86, 28.62], [4.77, 0.926, 29.226], [4.771, 0.957, 26.164], [1.593, 4.589, 26.733], [1.594, 4.55, 28.687], [3.184, 3.667, 29.245], [3.185, 3.636, 26.128]]}, "superlattice_after_relaxing": {"cell_A": [[6.364, 0.0, 0.0], [-3.182, 5.511, 0.0], [0.0, 0.0, 30.503]], "symbols": ["Al", "N", "Ga", "N", "Ga", "N", "Ga", "N", "Ga", "N", "Ga", "N", "Ga", "N", "Ga", "N", "Al", "N", "Ga", "N", "Ga", "N", "Ga", "N", "Ga", "N", "Al", "N", "Ga", "N", "Ga", "N", "Al", "N", "Ga", "N", "Ga", "N", "Ga", "N", "Al", "N", "Ga", "N", "Ga", "N", "Al", "N", "Al", "N", "Al", "N", "Ga", "N", "Al", "N", "Ga", "N", "Al", "N", "Al", "N", "Ga", "N", "Al", "N", "Ga", "N", "Al", "N", "Ga", "N", "Ga", "N", "Al", "N", "Al", "N", "Ga", "N", "Al", "N", "Al", "N", "Ga", "N", "Al", "N", "Al", "N", "Ga", "N", "Ga", "N", "Al", "N"], "positions_A": [[0.006, 1.837, 1.262], [0.004, 1.837, 3.154], [1.593, 0.923, 3.81], [1.593, 0.961, 0.657], [0.0, 1.834, 6.402], [0.001, 1.835, 8.361], [1.594, 0.921, 8.996], [1.592, 0.919, 5.769], [-1.593, 4.59, 1.258], [-1.626, 4.572, 3.22], [0.0, 3.669, 3.818], [-0.001, 3.63, 0.641], [-1.597, 4.59, 6.392], [-1.592, 4.595, 8.359], [0.001, 3.674, 8.988], [0.0, 3.671, 5.777], [3.177, 1.84, 1.27], [3.18, 1.879, 3.173], [4.773, 0.924, 3.803], [4.771, 0.959, 0.711], [3.183, 1.841, 6.391], [3.183, 1.837, 8.352], [4.772, 0.921, 8.996], [4.774, 0.92, 5.765], [1.594, 4.582, 1.266], [1.627, 4.569, 3.225], [3.183, 3.667, 3.815], [3.184, 3.627, 0.634], [1.598, 4.591, 6.39], [1.594, 4.595, 8.358], [3.182, 3.672, 8.99], [3.183, 3.671, 5.72], [0.0, 1.834, 11.544], [-0.001, 1.833, 13.437], [1.592, 0.927, 14.106], [1.594, 0.959, 10.969], [-1.593, 4.594, 11.559], [-1.626, 4.575, 13.52], [-0.001, 3.664, 14.105], [0.001, 3.637, 10.952], [3.183, 1.837, 11.554], [3.183, 1.875, 13.457], [4.773, 0.928, 14.11], [4.771, 0.958, 10.969], [1.594, 4.594, 11.561], [1.626, 4.576, 13.524], [3.183, 3.663, 14.101], [3.182, 3.633, 10.947], [0.003, 1.834, 16.663], [0.035, 1.857, 18.562], [1.594, 0.922, 19.154], [1.59, 0.958, 16.073], [0.009, 1.837, 21.669], [0.035, 1.818, 23.619], [1.596, 0.919, 24.2], [1.629, 0.901, 21.047], [-1.599, 4.586, 16.653], [-1.596, 4.589, 18.62], [-0.002, 3.672, 19.168], [-0.002, 3.628, 16.059], [-1.591, 4.599, 21.653], [-1.593, 4.64, 23.558], [-0.005, 3.682, 24.193], [-0.002, 3.713, 21.064], [3.179, 1.842, 16.647], [3.145, 1.864, 18.546], [4.768, 0.924, 19.161], [4.774, 0.96, 16.083], [3.173, 1.838, 21.667], [3.142, 1.817, 23.563], [4.764, 0.921, 24.201], [4.737, 0.903, 21.113], [1.599, 4.583, 16.646], [1.595, 4.549, 18.604], [3.184, 3.668, 19.179], [3.184, 3.627, 15.998], [1.591, 4.588, 21.657], [1.59, 4.595, 23.549], [3.184, 3.675, 24.184], [3.184, 3.671, 21.084], [0.008, 1.834, 26.73], [0.039, 1.855, 28.632], [1.592, 0.928, 29.255], [1.593, 0.958, 26.108], [-1.592, 4.604, 26.749], [-1.591, 4.599, 28.716], [-0.001, 3.666, 29.251], [-0.004, 3.64, 26.147], [3.173, 1.835, 26.734], [3.142, 1.855, 28.631], [4.772, 0.93, 29.255], [4.77, 0.96, 26.17], [1.591, 4.594, 26.748], [1.591, 4.555, 28.701], [3.183, 3.665, 29.249], [3.185, 3.637, 26.141]]}, "run_times": ["r²SCAN+rVV10 relaxation of a strained layer in VASP, 2 runs (32 atoms): 1,131 to 2,095 s each on 16 vCPUs (AMD EPYC, Intel Xeon).", "r²SCAN and HSE06 levels of a strained layer in VASP, 2 runs (32 atoms): 1,163 to 1,889 s each on 16 vCPUs (AMD EPYC, Intel Xeon).", "r²SCAN levels of a strained layer, without and with spin–orbit coupling, in VASP, 2 runs (32 atoms): 733 to 968 s each on 16 vCPUs (AMD EPYC, Intel Xeon).", "r²SCAN relaxation of the superlattice in VASP, 2 runs (96 atoms): 959 to 1,273 s each on 60 vCPUs (AMD EPYC, Intel Xeon)."]}